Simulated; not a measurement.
{"formula": "Zr3Pd2PtIn3", "space_group": "P-62m", "property": "Bader charges", "method": {"name": "r²SCAN, with Bader's analysis of the density", "program": "our DFT code", "known_error": "In our tests on over 100 crystals, our DFT code's and VASP's mean charges of an element differed by 0.01 e in the median, and by about 0.3 e at most, in perchlorates, where our DFT code's match a calculation with all the electrons."}, "notes": ["A Bader charge is not an oxidation state: in a salt it's usually smaller, and in an alloy it also counts how the atoms share the space.", "Our own script averages the atoms' charges, and gives any maximum of the density on a bond between two like atoms of a non-metal or metalloid to those atoms.", "Electrons between the atoms, as in an electride, count as an atom's unless the density has a maximum there.", "The values leave out spin–orbit coupling."], "structure": {"cell": {"a": 7.465, "c": 3.648}, "sites": [["Zr", "3f", 0.3937, 0, 0], ["Pd", "2d", "1/3", "2/3", 0.5], ["Pt", "1a", 0, 0, 0], ["In", "3g", 0.7288, 0, 0.5]], "relaxed_in": "r²SCAN", "starting_structure": "a calculated one from the Open Quantum Materials Database"}, "values": {"mean_charges_e": {"Zr": 1.62, "Pd": -1.6, "Pt": -1.64, "In": -0.01}, "mean_basin_volumes_Å3": {"Zr": 15.2, "Pd": 23.8, "Pt": 23.3, "In": 19.8}}, "ground_state": {"method": "r²SCAN", "program": "our DFT code", "energy_above_hull_meV_per_atom": 40, "magnetic_order": "none"}, "run_times": {"this_property": ["Our DFT code, r²SCAN single point with Bader charges (9 atoms, 686 k-points): 43 s on 4 vCPUs (AMD EPYC)."]}}